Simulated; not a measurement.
{"formula": "MgWO4", "space_group": "I4_1/amd", "property": "band gap under pressure", "method": {"name": "r²SCAN, from cells of slightly less and more volume with the shape and atoms relaxed, at 0 K", "program": "dft", "known_error": "In our tests of r²SCAN on nine mostly stiff crystals without moments, the gap's dE/d ln V was on average 1.0 eV from the measured one and its dE/dP 7 meV per GPa, though a soft crystal's error per GPa can be many times that."}, "notes": ["The slopes leave out spin–orbit coupling, which can change them.", "The remaining notes are on the crystal's structure and ground state.", "In a wide-gap oxide of Ti, V, Nb, Ta, Mo or W, the gap in r²SCAN is typically 0 to 15% below the measured edge of absorption, by our tests."], "caution": "Some of these results are doubtful; see the notes after them.", "values": {"gap_slope_with_pressure_meV_per_GPa": -13.0, "gap_slope_with_log_volume_eV": 1.21, "least_direct_gap_slope_with_log_volume_eV": 1.21, "hydrostatic_bulk_modulus_GPa": 93.0}, "measured": ["Measured on MgWO4 (P2/c): bulk modulus 144 GPa (single crystal, high-pressure single-crystal diffraction of Macavei and Schulz).", "Measured on MgWO4 (wolframite, P2/c): bulk modulus 160 GPa (powder, high-pressure x-ray diffraction).", "Measured on MgWO4 (wolframite, P2/c): pressure slope of the gap 13 meV/GPa (single crystal, direct gap, approximate slope, up to 10 GPa, optical absorption)."], "structure": {"origin_choice": 2, "cell": {"a": 6.719, "c": 6.742}, "sites": [["Mg", "4a", 0, 0.75, 0.125], ["W", "4b", 0, 0.25, 0.375], ["O", "16h", 0, 0.0378, 0.2178]], "relaxed_in": "r²SCAN", "starting_structure": "a guess, made by putting other elements into a known structure and scaling its cell"}, "ground_state": {"method": "r²SCAN", "program": "dft", "energy_above_hull_meV_per_atom": 135, "band_gap_eV": 4.96, "band_gap_with_spin_orbit_eV": 4.95, "magnetic_order": "none"}, "notes_on_the_results": {"notes": ["With 2% less and more volume (steps of 0.02 in ln V), and the shape and atoms relaxed, the pressure changes by +2.00 and −1.72 GPa, which is a bulk modulus of 93.0 GPa. Each 1% of volume changes a by 0.13% and c by 0.75%.", "The r²SCAN gap changes by −23 meV when squeezed and by +26 meV when stretched, so dE/d ln V is 1.21 eV and dE/dP is −13.0 meV per GPa.", "The gap stays direct, so the least direct gap has nearly the same slope.", "Its elastic constants didn't settle whether the structure is mechanically stable, and these results are for it with its symmetry kept.", "The remaining notes are on the crystal's structure and ground state.", "The crystal lies 135 meV per atom above another structure of this formula, a measured one (COD 9013903) in space group P2/c."]}, "run_times": {"this_property": ["r²SCAN relaxation in a fixed cell, 7 runs (12 atoms, 256 k-points): from 6 s to 8 s (both of those: 1 step) on 16 vCPUs (Intel Xeon), summing to 51 s.", "r²SCAN single point with band energies, 3 runs (12 atoms, 4×4×4 k-mesh): from 10 s (bands at 38 k-points) to 10 s (bands at 37 k-points) on 4 vCPUs (Intel Xeon), summing to 30 s.", "Together these used 16 vCPU-minutes."]}}